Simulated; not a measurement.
{"formula": "Rb2Li4BiSb", "space_group": "Pmm2", "property": "effective masses", "method": {"name": "r²SCAN+rVV10 without spin–orbit coupling or phonons, as the bare bands' conductivity masses, averaged over each edge's carriers at 300 K", "program": "The DFT code and BoltzTraP2 26.3.1", "known_error": "Without spin–orbit coupling, masses in compounds of Tl, Pb, Bi, Po or At can be far off, and in our tests on two lead chalcogenides were about four times the measured ones or more."}, "notes": ["A carrier's mass is the harmonic mean over directions.", "The distance to the next band is the least at one k-point, among the states within 0.1 eV of the edge.", "Spin–orbit coupling on its heavy atoms can change the masses markedly.", "The remaining notes are on the crystal's structure and ground state.", "Without spin–orbit coupling, the gap in r²SCAN+rVV10 of a compound of Pb, Bi or Po can be far wider than the real one, as it is in PbTe and Bi₂Te₃.", "With spin–orbit coupling a gap in r²SCAN+rVV10 is usually too narrow, so it needn't be nearer the real one than the gap without."], "values": {"electron_mass_mₑ": 0.23, "electron_masses_by_direction_mₑ": {"along b": 0.19, "along c": 0.24, "along a": 0.27}, "electron_density_of_states_mass_mₑ": 0.22, "effective_density_of_conduction_states_at_300_K_per_cm3": 2.5e+18, "conduction_bottom_at": "Γ", "distance_to_the_next_conduction_band_eV": 0.78, "hole_mass_mₑ": 0.41, "hole_masses_by_direction_mₑ": {"along a": 0.17, "along b": 0.75, "along c": 13}, "hole_density_of_states_mass_mₑ": 0.95, "effective_density_of_valence_states_at_300_K_per_cm3": 2.3e+19, "valence_top_at": "Γ", "distance_to_the_next_valence_band_eV": 0.45}, "structure": {"cell": {"a": 4.821, "b": 7.353, "c": 6.734}, "sites": [["Rb", "1a", 0, 0, 0], ["Rb", "1d", 0.5, 0.5, 0.2155], ["Li", "2g", 0, 0.1893, 0.5109], ["Li", "2h", 0.5, 0.3047, 0.6962], ["Bi", "1b", 0, 0.5, 0.7677], ["Sb", "1c", 0.5, 0, 0.4484]], "relaxed_in": "r²SCAN+rVV10", "starting_structure": "a calculated one from the Open Quantum Materials Database"}, "ground_state": {"method": "r²SCAN+rVV10", "program": "dft", "energy_above_hull_meV_per_atom": 1, "magnetic_order": "none"}, "run_times": {"this_property": ["r²SCAN+rVV10 single point with band energies (8 atoms, 120 k-points, bands at 48 k-points): 20 s on 4 vCPUs (Intel Xeon).", "r²SCAN+rVV10 single point with band energies, 5 runs (8 atoms, 120 k-points): from 7 s (bands at 121 k-points) to 16 s (bands at 320 k-points) on 16 vCPUs, summing to 54 s.", "BoltzTraP2, band interpolation and Boltzmann transport (8 atoms, 3 bands, 624 irreducible k-points): 18 s on 4 vCPUs (AMD EPYC).", "Together these used 17 vCPU-minutes."]}}